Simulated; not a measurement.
{"title": "The residual resistivity of Al (fcc) with P on sites of Al, 5.8 for each 100 of all its sites", "composition, at.%": {"Al": 94.2, "P": 5.8}, "the perfect crystal": "Al (fcc), Fm-3m (225)", "series": ["The residual resistivity of Al (fcc) with P on sites of Al", "The residual resistivity of Al (fcc) with defects, about 6 for each 100 of all the crystal's sites", "The residual resistivity of metals with P on sites of the host, about 6 for each 100 of all the crystal's sites"], "method": "The Kubo–Greenwood formula, summed by our own script on the levels and velocities of plane-wave PAW DFT in VASP 6.6.1, in r²SCAN, PBEsol and LDA, all on structures that PBEsol relaxed at 400 eV on 2×2×2 k-points. Each method has one self-consistent run on each cell, on 8 other inequivalent k-points, at 400 eV, with a Gaussian smearing of 0.1 eV and the PBE PAW datasets Al and P. The runs have no spin, and no moments were tried. A periodic cell conducts perfectly by itself, so each one's conductivity, as a mean over directions, was summed with an added scattering rate η of 0.1 to 0.5 eV (a Lorentzian's half width), and fitted to 1/(ρ + aη) + cη. The result is the cells' mean ρ, and the extrapolation is our own. The atoms are at rest, so it leaves out phonons, as well as grain boundaries, surfaces, spin–orbit coupling and localisation beyond the cell.", "structures found by": "Three supercells of different shapes each had 208 Al sites. In each, 12 random Al atoms were replaced by P. Each cell was shaken and relaxed on the learned potential PET-MAD, and PBEsol then relaxed its atoms and its cell. The disorder is frozen in, and wasn't annealed. We didn't calculate whether the crystal would hold so much, or would hold it in this form, so a real film may instead have other defects, clusters or a second phase.", "our tests": "We compared about 680 of our results with about 3 defects for each 100 sites, in PBEsol, with the dilute limit by another method and program, which they needn't match exactly. In hosts with ample carriers, about 530 defects with no spin gave a median of 0.99 times that limit, with four fifths between 0.78 and 1.22 times, and all between 0.3 and 2.5. Another 70 weak scatterers, whose limit is under 5 µΩ·cm, gave 0.8 to 2.3 times, and 34 that were run with spin 0.2 to 1.9. In semimetals and other hosts with few carriers, 46 gave 0.1 to 3.3 times. That leaves out the cases that we call unresolved and ten whose guests lay in another place, and no larger amount was compared. The functionals share these errors, so their spread is no bound on them.", "lab check": "This method narrowly passed its lab check on crystals. r²SCAN (or PBEsol, for three with moments) was off by a factor of 1.32 on average, where our limit for passing is 1.35, against the measured residual resistivities of 21 crystals with 2 to 26% of vacancies or solutes. It gave 0.6 to 1.3 times the measured value, but 3.5 times for one nitride whose perfect crystal is unstable. It put in the right order all ten pairs that differ only in amount, and whose measured values differ by over 20%. None had interstitials or exchanged atoms, and none was of NiAl, TiN, Ru, Mo, Rh or Ir.", "results": {"r²SCAN": {"the residual resistivity, in µΩ·cm": 13.3, "the same from each cell alone, µΩ·cm": [14.4, 12.7, 12.8], "the same from η of 0.2 to 0.6 eV, µΩ·cm": 13.8, "the same for the perfect crystal, which should give zero, µΩ·cm": 0.0, "states at the Fermi level, per eV and atom": 0.36, "the perfect crystal's states there": 0.41}, "PBEsol": {"the residual resistivity, in µΩ·cm": 11.6, "the same from each cell alone, µΩ·cm": [12.5, 10.8, 11.6], "the same from η of 0.2 to 0.6 eV, µΩ·cm": 12.0, "the same for the perfect crystal, which should give zero, µΩ·cm": 0.1, "states at the Fermi level, per eV and atom": 0.39, "the perfect crystal's states there": 0.43}, "LDA": {"the residual resistivity, in µΩ·cm": 11.3, "the same from each cell alone, µΩ·cm": [12.1, 10.5, 11.3], "the same from η of 0.2 to 0.6 eV, µΩ·cm": 11.7, "the same for the perfect crystal, which should give zero, µΩ·cm": 0.1, "states at the Fermi level, per eV and atom": 0.39, "the perfect crystal's states there": 0.42}}, "the methods' range, as % of their mean": 17, "the resistivity over the number of defects for each 100 of all the sites, µΩ·cm": {"r²SCAN": 2.3, "PBEsol": 2.0, "LDA": 2.0}, "each element's rough share of the states at the Fermi level within the atoms' spheres, in r²SCAN, %": {"Al": 89, "P": 11}, "the relaxed cells, in PBEsol": {"density, g/cm³": 2.8, "the perfect crystal's density, g/cm³": 2.76, "swelling over the perfect crystal with as many sites, % by volume (unsure by 0.5 points or more)": -0.5, "the largest principal strain of any cell against the perfect crystal, at equal volumes, % (unsure by up to 2 points)": 0.9, "rms move of the atoms from their sites, Å": 0.1, "shortest and typical distance from an atom of the first element to the nearest of the second, Å": {"P–P": [3.22, 3.56], "P–Al": [2.48, 2.58], "Al–Al": [2.73, 2.8]}}, "the first cell": {"vectors, Å": [[3.99, -9.928, 10.013], [4.039, -8.035, -12.129], [14.059, 5.992, -0.002]], "atoms, Å": [["Al", 18.1, -4.03, -10.12], ["Al", 18.09, -6.02, -8.1], ["Al", 18.09, -7.98, -6.1], ["Al", 16.07, -12.01, -4.13], ["Al", 18.07, -9.99, -4.12], ["Al", 20.07, -7.98, -4.08], ["Al", 16.05, -14.01, -2.09], ["Al", 20.06, -9.99, -2.09], ["Al", 12.06, -6.03, -10.14], ["Al", 14.08, -4.03, -10.12], ["Al", 16.09, -2.02, -10.12], ["Al", 10.07, -9.97, -8.08], ["Al", 12.07, -8.05, -8.12], ["Al", 14.06, -6.01, -8.12], ["Al", 16.1, -4.02, -8.09], ["Al", 10.05, -11.97, -6.12], ["Al", 12.07, -10.04, -6.12], ["Al", 14.06, -8.01, -6.1], ["Al", 16.07, -6.01, -6.1], ["Al", 18.11, -4.0, -6.08], ["Al", 10.02, -13.98, -4.13], ["Al", 12.06, -12.0, -4.11], ["Al", 14.09, -9.97, -4.06], ["Al", 16.08, -7.99, -4.08], ["Al", 18.09, -5.97, -4.09], ["Al", 10.02, -15.98, -2.14], ["Al", 12.07, -14.0, -2.15], ["Al", 14.11, -12.01, -2.14], ["Al", 16.09, -9.98, -2.07], ["Al", 18.06, -7.99, -2.07], ["Al", 16.17, -11.99, -0.21], ["Al", 18.06, -9.97, -0.08], ["Al", 20.08, -7.96, -0.08], ["Al", 6.04, -8.04, -10.13], ["Al", 8.05, -6.02, -10.15], ["Al", 13.61, -13.57, 0.14], ["Al", 6.04, -10.01, -8.1], ["Al", 8.06, -8.01, -8.13], ["Al", 10.06, -5.9, -8.25], ["Al", 12.06, -4.01, -8.12], ["Al", 14.13, -2.02, -8.11], ["Al", 16.11, -0.03, -8.08], ["Al", 6.05, -11.95, -6.06], ["Al", 8.05, -9.96, -6.08], ["Al", 12.07, -6.0, -6.1], ["Al", 14.09, -4.01, -6.09], ["Al", 16.1, -2.01, -6.08], ["Al", 8.02, -11.97, -4.1], ["Al", 10.03, -9.97, -4.1], ["Al", 12.06, -8.02, -4.12], ["Al", 14.07, -6.01, -4.08], ["Al", 16.08, -4.01, -4.07], ["Al", 8.04, -13.97, -2.08], ["Al", 10.04, -11.98, -2.12], ["Al", 12.07, -10.0, -2.09], ["Al", 14.05, -8.0, -2.07], ["Al", 16.09, -6.01, -2.05], ["Al", 18.06, -3.98, -2.05], ["Al", 8.04, -15.95, -0.09], ["Al", 10.11, -13.93, -0.07], ["Al", 13.93, -10.11, -0.1], ["Al", 18.04, -6.01, -0.08], ["Al", 16.16, -9.92, 1.96], ["Al", 18.11, -7.95, 1.94], ["Al", 4.06, -8.0, -8.11], ["Al", 6.1, -6.01, -8.13], ["Al", 6.06, -8.0, -6.08], ["Al", 8.03, -6.05, -6.02], ["Al", 10.11, -3.97, -6.05], ["Al", 12.11, -2.02, -6.07], ["Al", 14.11, -0.03, -6.05], ["Al", 7.99, -8.03, -4.06], ["Al", 10.04, -6.0, -4.1], ["Al", 12.09, -4.01, -4.05], ["Al", 14.1, -2.0, -4.04], ["Al", 6.03, -11.96, -2.1], ["Al", 8.01, -10.0, -2.07], ["Al", 10.04, -7.98, -2.1], ["Al", 12.04, -6.0, -2.05], ["Al", 14.07, -4.0, -2.04], ["Al", 16.07, -2.01, -2.08], ["Al", 8.01, -11.98, -0.08], ["Al", 9.94, -9.9, -0.07], ["Al", 12.03, -8.01, -0.06], ["Al", 14.06, -6.02, -0.05], ["Al", 16.05, -3.99, -0.04], ["Al", 8.08, -13.95, 1.93], ["Al", 10.02, -11.96, 1.95], ["Al", 12.07, -10.02, 1.96], ["Al", 14.03, -8.01, 1.95], ["Al", 16.07, -6.01, 1.93], ["Al", 18.07, -3.98, 1.97], ["Al", 14.04, -9.98, 3.94], ["Al", 16.07, -7.97, 3.94], ["Al", 18.06, -5.97, 3.97], ["Al", 4.07, -6.02, -6.09], ["Al", 6.03, -4.01, -6.04], ["Al", 8.06, -2.06, -6.1], ["Al", 3.99, -7.95, -4.07], ["Al", 6.04, -5.98, -4.06], ["Al", 8.06, -4.01, -4.04], ["Al", 10.06, -2.02, -4.08], ["Al", 12.08, -0.03, -4.06], ["Al", 14.08, 1.95, -4.04], ["Al", 6.02, -7.97, -2.02], ["Al", 8.02, -5.98, -2.06], ["Al", 10.04, -3.99, -2.04], ["Al", 12.05, -2.02, -2.03], ["Al", 14.06, -0.02, -2.05], ["Al", 5.99, -9.98, -0.05], ["Al", 7.99, -7.95, -0.05], ["Al", 10.04, -5.99, -0.04], ["Al", 12.06, -4.01, -0.02], ["Al", 14.07, -1.99, -0.01], ["Al", 6.03, -11.96, 1.95], ["Al", 8.02, -9.97, 1.96], ["Al", 10.04, -7.98, 1.98], ["Al", 12.05, -6.02, 1.96], ["Al", 14.04, -4.0, 1.98], ["Al", 16.05, -1.96, 1.97], ["Al", 8.01, -11.96, 3.96], ["Al", 10.02, -9.96, 3.97], ["Al", 12.01, -7.98, 3.98], ["Al", 14.05, -5.99, 3.95], ["Al", 16.04, -3.97, 3.96], ["Al", 14.04, -7.98, 5.95], ["Al", 16.05, -5.97, 5.99], ["Al", 18.05, -3.96, 5.99], ["Al", 2.04, -4.02, -6.07], ["Al", 4.02, -4.03, -4.04], ["Al", 6.03, -2.03, -4.06], ["Al", 8.04, -0.06, -4.03], ["Al", 4.06, -5.99, -2.09], ["Al", 6.04, -3.98, -2.01], ["Al", 10.06, -0.04, -2.04], ["Al", 12.05, 1.98, -2.03], ["Al", 14.05, 3.97, -2.01], ["Al", 3.99, -7.95, -0.02], ["Al", 6.0, -5.96, -0.01], ["Al", 8.03, -3.97, -0.03], ["Al", 10.06, -1.98, -0.05], ["Al", 12.09, 0.01, -0.03], ["Al", 14.07, 1.99, 0.0], ["Al", 6.01, -7.96, 1.98], ["Al", 8.03, -5.96, 1.98], ["Al", 10.05, -3.98, 1.98], ["Al", 12.05, -1.99, 1.98], ["Al", 14.08, 0.02, 1.99], ["Al", 6.01, -9.95, 3.98], ["Al", 8.01, -7.96, 3.98], ["Al", 9.99, -5.89, 4.01], ["Al", 12.02, -3.99, 4.0], ["Al", 14.05, -1.97, 3.99], ["Al", 16.05, 0.05, 4.01], ["Al", 6.01, -11.95, 5.97], ["Al", 8.02, -9.96, 5.99], ["Al", 10.02, -7.94, 5.98], ["Al", 12.04, -5.97, 5.98], ["Al", 14.04, -3.97, 5.97], ["Al", 16.03, -1.95, 6.01], ["Al", 12.04, -7.98, 7.98], ["Al", 14.02, -5.97, 7.98], ["Al", 16.05, -3.95, 7.98], ["Al", 2.01, -4.0, -2.08], ["Al", 4.03, -2.02, -2.03], ["Al", 6.04, -0.03, -2.01], ["Al", 3.99, -4.01, 0.0], ["Al", 6.02, -2.0, -0.02], ["Al", 8.05, -0.04, -0.04], ["Al", 10.06, 1.98, -0.02], ["Al", 12.04, 4.0, 0.01], ["Al", 3.99, -5.96, 2.0], ["Al", 6.01, -3.95, 2.02], ["Al", 8.04, -2.01, 1.99], ["Al", 10.04, 0.01, 2.0], ["Al", 12.06, 2.01, 2.02], ["Al", 3.97, -7.99, 4.0], ["Al", 5.95, -6.01, 3.99], ["Al", 10.01, -2.04, 4.01], ["Al", 12.03, 0.0, 4.0], ["Al", 6.02, -7.94, 6.0], ["Al", 8.02, -5.92, 5.99], ["Al", 12.05, -1.95, 6.02], ["Al", 5.99, -9.96, 7.99], ["Al", 8.02, -7.97, 8.0], ["Al", 10.04, -5.95, 7.96], ["Al", 2.01, -2.01, -0.02], ["Al", 4.01, 0.0, -0.01], ["Al", 6.05, 2.01, 0.01], ["Al", 1.99, -3.99, 1.99], ["Al", 4.02, -1.97, 2.01], ["Al", 6.03, 0.02, 1.99], ["Al", 4.0, -3.95, 4.02], ["Al", 3.99, -5.95, 6.02], ["Al", 3.97, -7.94, 8.01], ["Al", 18.04, -3.95, 10.0], ["P", 18.13, -12.01, -2.45], ["P", 10.05, -7.6, -6.39], ["P", 11.66, -11.74, -0.05], ["P", 15.72, -8.29, 0.02], ["P", 14.51, -11.76, 1.73], ["P", 8.19, -4.18, -7.68], ["P", 5.86, -9.75, -3.94], ["P", 16.11, 0.01, -4.24], ["P", 16.14, 0.01, -0.48], ["P", 8.0, -2.07, -2.24], ["P", 7.73, -4.21, 3.98], ["P", 10.09, -3.7, 6.11]]}, "run_times": ["relaxations with the learned potential PET-MAD, and not DFT, 4 runs (208 atoms): 49 to 805 s each on 4 vCPUs (AMD EPYC, Intel Xeon).", "PBEsol relaxation, in VASP, 4 runs (208 atoms): 243 to 1,949 s each on 32 vCPUs (AMD EPYC, Intel Xeon).", "r²SCAN single point with optical matrix elements, in VASP, 6 runs (208 atoms): 614 to 1,549 s each on 32 vCPUs (AMD EPYC, Intel Xeon).", "PBEsol single point with optical matrix elements, in VASP, 6 runs (208 atoms): 307 to 599 s each on 32 vCPUs (AMD EPYC, Intel Xeon).", "LDA single point with optical matrix elements, in VASP, 6 runs (208 atoms): 200 to 919 s each on 32 vCPUs (AMD EPYC)."]}